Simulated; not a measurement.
{"formula": "SrRh2(P2O7)2", "space_group": "P-1", "property": "surface energy and band edges", "of": {"face": "(-1 1 2)", "termination": "O, with half a plane of O at 0.34 Å and O at 0.89 Å beneath it as cut"}, "method": {"name": "r²SCAN on a slab, with HSE06 for the band edges that are marked so", "program": "dft", "known_error": "In our tests on ten faces, ionisation energies were on average 0.4 eV off in HSE06 and 0.8 in r²SCAN, and up to 1.1 and 1.7 too low (MgO), and seven faces' affinities 0.3 and 0.4 eV off on average, and up to 0.9 and 1.2; the surface energy is untested."}, "notes": ["The band edges are the crystal's own, and leave out the face's states in the gap.", "The cut isn't flat, but goes round some atoms.", "The cut breaks 7.0 Rh–O (2.01 to 2.06 Å) and 7.0 Sr–O (2.46 to 2.89 Å) bonds per nm², for the two new faces together.", "The slab is bare and stoichiometric. A learned potential (PET-OMat) chose its cut and starting positions, from which r²SCAN relaxed it, with its middle held. A reconstruction may have been missed.", "The remaining notes are on the crystal's structure and ground state.", "In our tests on compounds of Rh, Ir, Pd, Pt or Au with oxygen or a halogen, the gap in r²SCAN was typically 30 to 50% narrower than HSE06's, which may itself be too wide."], "caution": "Some of these results are doubtful; see the notes after them.", "values": {"surface_energy_J_per_m2": 1.06, "ionisation_energy_eV": 6.77, "electron_affinity_eV": 4.94, "ionisation_energy_hse06_eV": 7.81, "electron_affinity_hse06_eV": 4.35, "gap_at_face_eV": 0.54, "empty_surface_states_below_conduction_bottom_eV": 1.29, "tensile_surface_stress_averaged_over_directions_N_per_m": 2.3, "outer_atoms_move_out_from_slab_middle_A": {"O": -0.43}}, "structure": {"cell": {"a": 4.785, "b": 7.136, "c": 7.758, "alpha": 91.18, "beta": 91.66, "gamma": 107.78}, "sites": [["Sr", "1a", 0, 0, 0], ["Rh", "1b", 0, 0, 0.5], ["Rh", "1e", 0.5, 0.5, 0], ["P", "2i", 0.0507, 0.6309, 0.7617], ["P", "2i", 0.3784, 0.7593, 0.3073], ["O", "2i", 0.0892, 0.3522, 0.0646], ["O", "2i", 0.1043, 0.8272, 0.677], ["O", "2i", 0.1759, 0.8901, 0.2968], ["O", "2i", 0.1789, 0.5404, 0.3488], ["O", "2i", 0.3377, 0.5852, 0.7839], ["O", "2i", 0.3969, 0.1974, 0.5471], ["O", "2i", 0.4986, 0.758, 0.124]], "relaxed_in": "r²SCAN", "starting_structure": "a guess, made by putting other elements into another crystal's structure, and relaxing or resizing it with learned potentials", "slab": {"atoms": 126, "thickness_A": 17.7, "surface_cell": {"a": 7.28, "b": 12.14, "gamma": 75.1}}}, "ground_state": {"method": "r²SCAN", "program": "dft", "energy_above_hull_meV_per_atom": 0, "magnetic_order": "none"}, "notes_on_the_results": {"notes": ["Relaxing moves O atoms by up to 1.1 Å, so the values are of a face that has rearranged, and may no longer end as it was cut."]}, "run_times": {"this_property": ["The learned potential PET-OMat, first guess at the structure, which DFT may not use (21 atoms): 14 s on 4 vCPUs (AMD EPYC).", "The learned potential PET-OMat, screening and relaxations of candidate slabs, 4 runs (at most 128 atoms): from 2.9 min (1 face) to 21 min (14 faces) on 16 vCPUs, summing to 32 min.", "r²SCAN relaxation in a fixed cell, 5 runs (cell with vacuum): from 57 s (84 atoms, 6 k-points, 10 steps) to 3.2 min (126 atoms, 8 k-points, 10 steps) on 16 vCPUs (AMD EPYC), summing to 9.0 min.", "r²SCAN single point, 13 runs: from 14 s (21 atoms, 144 k-points) to 2.5 min (63 atoms, 72 k-points, cell with vacuum) on 16 vCPUs (AMD EPYC), summing to 11 min.", "r²SCAN single point (21 atoms, 50 k-points): 13 s on 4 vCPUs (AMD EPYC).", "r²SCAN single point with band energies, 3 runs: from 9 s (21 atoms, 60 k-points, bands at 1 k-point) to 2.6 min (126 atoms, 12 k-points, bands at 17 k-points, cell with vacuum) on 16 vCPUs (AMD EPYC), summing to 4.9 min.", "r²SCAN single point with band energies (21 atoms, 30 k-points, bands at 1 k-point): 10 s on 4 vCPUs (AMD EPYC).", "HSE06 single point with band energies (21 atoms, 60 k-points, bands at 4 k-points): 34 s on 16 vCPUs (AMD EPYC).", "HSE06 single point, 2 runs (84 atoms, 6 k-points, cell with vacuum): 3.9 to 4.2 min each on 16 vCPUs (AMD EPYC).", "Together these used 18 vCPU-hours.", "These runs were for 4 cuts of its faces together."]}}